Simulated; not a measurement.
{"formula": "Pd6CuAl2", "space_group": "P4_2/mnm", "property": "plasma frequency and Fermi velocity", "method": {"name": "r²SCAN", "program": "The DFT code and BoltzTraP2 26.3.1", "known_error": "In our tests on 28 metals, its plasma frequencies missed the measured ones by 13% in the median and were mostly too high, most of all in the magnets Fe and FeSn, at 1.7 and 2.6 times the measured."}, "notes": ["BoltzTraP2 interpolated the bands from 548 irreducible k-points. The sums over the Fermi surface are at 300 K, without spin–orbit coupling. The plasma frequency is Drude's, unscreened. All electrons are taken to have one mean free path λ, which isn't calculated. Correlations that make electrons heavier are left out."], "structure": {"cell": {"a": 7.892, "c": 4.088}, "sites": [["Pd", "4f", 0.3684, 0.3684, 0], ["Pd", "8i", 0.0229, 0.3238, 0], ["Cu", "2a", 0, 0, 0], ["Al", "4g", 0.3052, 0.6948, 0]], "relaxed_in": "r²SCAN", "starting_structure": "a calculated one from the Alexandria database"}, "values": {"plasma_frequency_eV": 5.32, "rms_fermi_velocity_1e5_m_per_s": 6.33, "resistivity_times_mean_free_path_1e-16_ohm_m2": 11.7, "lowest_plasma_frequency_eV": 5.14, "highest_plasma_frequency_eV": 5.4, "resistivity_times_mean_free_path_along_best_axis_1e-16_ohm_m2": 11.5, "resistivity_times_mean_free_path_along_worst_axis_1e-16_ohm_m2": 12.2}, "ground_state": {"method": "r²SCAN", "program": "dft", "energy_above_hull_meV_per_atom": 16, "magnetic_order": "none"}, "notes_on_the_results": {"notes": ["The plasma frequency is 5.40 eV in the ab plane and 5.14 along c, with a root mean square of 5.32. On their own k-mesh, these sums have 0.38 states per eV and atom at the Fermi level.", "The resistivity times λ is 11.5 × 10⁻¹⁶ Ω m² in the ab plane and 12.2 along c, with a harmonic mean of 11.7.", "The remaining notes are on the crystal's structure and ground state.", "The crystal lies 16 meV per atom above another structure of this formula, one from Alexandria in space group Fmmm."]}, "run_times": {"this_property": ["r²SCAN single point with band energies, 7 runs (18 atoms, 180 k-points): from 10 s (bands at 42 k-points) to 2.3 min (bands at 320 k-points) on 16 vCPUs, summing to 6.3 min.", "BoltzTraP2, band interpolation and Boltzmann transport, 4 runs (18 atoms): from 8 s (6 bands, 42 irreducible k-points) to 10 s (7 bands, 224 irreducible k-points) on 4 vCPUs (AMD EPYC), summing to 36 s.", "Together these used 1.7 vCPU-hours."]}}